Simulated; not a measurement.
{"formula": "CaMo2O4", "space_group": "Fd-3m", "property": "infrared spectrum", "method": {"name": "PBEsol+U (U = 4.38 eV on Mo), from the harmonic vibrations at Γ and the Born charges", "program": "dft", "known_error": "In our tests of r²SCAN on 200 measured infrared and Raman lines of 41 crystals, half of the frequencies were within 1.6% and nine in ten within 7%, soft ones worst, but no intensity was compared with a measurement; none of those tests was in PBEsol+U."}, "notes": ["By symmetry, the optical modes are A1g + Eg + 3T2g, seen in Raman spectra alone; 4T1u, seen in infrared spectra alone; and 2A2u + 2Eu + T1g + 2T2u, seen in neither.", "The magnetic order has less symmetry than the atoms, and the modes are averaged over its domains, so any splitting that it causes is left out.", "The lines are at their harmonic, transverse frequencies. Stability away from Γ wasn't calculated. Only some are described one by one, mostly the strongest. Intensities are areas, averaged over directions and for a mole of the formula as it's written. A relative one has the largest as 100, and is null where symmetry forbids the line. Only the main shares of the kinetic energy are given. A line with no motion named may still stretch bonds.", "The remaining notes are on the crystal's structure and ground state.", "The gap in r²SCAN+U may be too narrow, but a U on Mo or W can also open a gap in a crystal that is really a metal.", "r²SCAN+U can choose the wrong magnetic order, or give one to a crystal that really has none."], "caution": "The crystal's structure or ground state is in some doubt; see the notes after the results.", "values": {"infrared_active_lines": 4, "strongest_line_cm-1": 419, "its_intensity_km_per_mol": 2698, "total_intensity_km_per_mol": 4412, "highest_polar_longitudinal_frequency_cm-1": 617, "lines": [{"frequency_cm-1": 131, "symmetry": "T2u", "relative_intensity": null, "raman_active": false, "kinetic_energy": "Mo 82%, O 18%"}, {"frequency_cm-1": 161, "symmetry": "T1u", "relative_intensity": 3, "raman_active": false, "kinetic_energy": "Mo 45%, Ca 39%, O 16%"}, {"frequency_cm-1": 281, "symmetry": "T1u", "relative_intensity": 10, "raman_active": false, "kinetic_energy": "Mo 56%, Ca 43%"}, {"frequency_cm-1": 419, "symmetry": "T1u", "relative_intensity": 100, "raman_active": false, "kinetic_energy": "O 77%, Mo 23%", "motion": "stretches Mo–O"}, {"frequency_cm-1": 505, "symmetry": "T1u", "relative_intensity": 50, "raman_active": false, "kinetic_energy": "O 85%", "motion": "stretches Mo–O and Ca–O"}, {"frequency_cm-1": 571, "symmetry": "A1g", "relative_intensity": null, "raman_active": true, "kinetic_energy": "O 100%", "motion": "stretches Ca–O and Mo–O"}], "all_absorbing_lines_cm-1": [161, 281, 419, 505], "their_relative_intensities": [3, 10, 100, 50]}, "structure": {"origin_choice": 2, "cell": {"a": 9.142}, "sites": [["Ca", "8a", 0.125, 0.125, 0.125], ["Mo", "16d", 0.5, 0.5, 0.5], ["O", "32e", 0.2656, 0.2656, 0.2656]], "relaxed_in": "r²SCAN+U (U = 2.7 eV on Mo)", "starting_structure": "a calculated one from the Materials Project"}, "ground_state": {"method": "r²SCAN+U", "program": "dft", "energy_above_hull_meV_per_atom": 34, "magnetic_order": "antiferromagnetic"}, "notes_on_the_results": {"notes": ["Perturbation theory here doesn't take r²SCAN+U with spin, so the crystal was relaxed again in PBEsol+U, with a U of 4.38 eV on Mo. These results are for that crystal, and the structure that is given is the one from which it began. The new cell is 1.2% smaller, and its gap on the k-mesh is 2.80 eV.", "The Born charges, as means over directions and each element's atoms, are 2.61 for Ca, 2.94 for Mo and −2.12 for O. A flat surface's strongest phonon polariton, at which the permittivity is −1, lies at 592 cm⁻¹.", "The remaining notes are on the crystal's structure and ground state.", "The crystal lies 34 meV per atom above another structure of this formula, one from the Materials Project in space group Pnma.", "In its magnetic order, a distortion strains the crystal by up to 2.2% and shifts atoms by up to 0.06 Å, which is averaged out in the structure that is given.", "A U works against bonds between atoms of Mo or W, and favours moments in their place: in our tests with r²SCAN, it removed the pairs of MoO₂'s measured structure, and took the real La₂Mo₂O₇ from 9 to 67 meV per atom above the hull. Here such atoms have moments and lie near enough to bond, so those moments, the structure and any gap may be false, and the crystal may seem more stable than it is."]}, "run_times": {"this_property": ["PBEsol+U single point, 2 runs (28 atoms, spin-polarised): 24 s (36 k-points) and 32 s (96 k-points) on 4 vCPUs (AMD EPYC).", "PBEsol+U relaxation (28 atoms, 36 k-points, spin-polarised, 4 steps): 26 s on 16 vCPUs (Intel Xeon).", "PBEsol+U single point with band energies, 3 runs (28 atoms, 96 k-points, spin-polarised): from 23 s (bands at 6 k-points) to 37 s (bands at 42 k-points) on 16 vCPUs, summing to 93 s.", "PBEsol+U DFPT Γ-point phonons, permittivity and Born charges with their ground state (28 atoms, 36 k-points, 144-point k-mesh for the field's response in a reduced basis, spin-polarised): 12 min on 16 vCPUs (AMD EPYC).", "Together these used 3.8 vCPU-hours."]}}